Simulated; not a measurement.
{"formula": "HfVGe", "space_group": "I4/mmm", "property": "surface energy and work function", "of": {"face": "(1 0 1)", "terminations": ["Ge, with V at 0.46 Å beneath it as cut", "Hf, with V at 0.64 Å beneath it as cut"]}, "method": {"name": "r²SCAN on a slab", "program": "dft", "known_error": "In our r²SCAN tests on four faces of Fe and Ni, work functions were 0.25 to 1.0 eV too low, and Fe's mean surface energy matched measurement; other magnets' are untested."}, "notes": ["The slab was started in the crystal's magnetic order, and no other was tried at the face.", "The surface stress is rough: in our test on one face of a metal, it went from 0.8 to 1.9 N/m with the mesh and the thickness.", "The moments are sizes, for each element's outermost atoms, however deep those lie. Each is within a sphere whose radius is about 0.4 of its atom's shortest bond, so a change in that bond at the face changes the value by that alone.", "The slab's two sides differ, so its energy and stress are their means, and any pair of numbers is in the order of the terminations.", "The slab is bare and stoichiometric. A learned potential (PET-OMat) chose its cut and starting positions, from which r²SCAN relaxed it, with its middle held. A reconstruction may have been missed, and no other thickness was tried.", "The values leave out spin–orbit coupling."], "caution": "The crystal's structure or ground state is in some doubt; see the notes after the results.", "structure": {"cell": {"a": 3.724, "c": 14.387}, "sites": [["Hf", "4e", 0, 0, 0.1769], ["V", "4c", 0, 0.5, 0], ["Ge", "4e", 0, 0, 0.3709]], "relaxed_in": "r²SCAN", "starting_structure": "a calculated one from the Materials Project", "slab": {"atoms": 36, "thickness_A": 10.8, "surface_cell": {"a": 3.72, "b": 14.86, "gamma": 90.0}}}, "values": {"mean_surface_energy_J_per_m2": 2.62, "work_function_eV": [4.87, 3.83], "mean_tensile_surface_stress_averaged_over_directions_N_per_m": 2.3, "outer_atoms_move_out_from_slab_middle_A": [{"Ge": -0.06}, {"Hf": -0.14}], "moment_within_spheres_of_topmost_atoms_μB": [{"V": 1.21}, {"V": 2.26}], "their_moment_within_spheres_in_the_crystal_μB": [{"V": 1.13}, {"V": 1.13}]}, "ground_state": {"method": "r²SCAN", "program": "dft", "energy_above_hull_meV_per_atom": 0, "magnetic_order": "antiferromagnetic"}, "notes_on_the_results": {"notes": ["The cut breaks 18.1 Hf–Ge (2.72 to 2.79 Å), 7.2 Hf–Hf (3.37 Å), 7.2 Hf–V (3.15 Å), 7.2 V–Ge (2.63 Å) and 7.2 V–V (2.63 Å) bonds per nm², for the two new faces together.", "Another cut of this face gives 2.61 J/m², as the mean of its two sides.", "Another cut of this face gives 2.61 J/m².", "The remaining notes are on the crystal's structure and ground state.", "Only some starts reach its moments, and DFT often gives such a metal moments that the real one lacks, so this one's may not be real."]}, "run_times": {"this_property": ["The learned potential PET-OMat, first guess at the structure, which DFT may not use (12 atoms): 14 s on 4 vCPUs (AMD EPYC).", "The learned potential PET-OMat, screening and relaxations of candidate slabs, 3 runs (at most 96 atoms): from 70 s (1 face) to 3.4 min (12 faces) on 16 vCPUs (AMD EPYC), summing to 5.8 min.", "r²SCAN relaxation in a fixed cell, 7 runs (spin-polarised, cell with vacuum): from 27 s (12 atoms, 100 k-points, 4 steps) to 9.0 min (48 atoms, 20 k-points, 6 steps) on 16 vCPUs (AMD EPYC), summing to 38 min.", "r²SCAN single point, 9 runs (spin-polarised): from 34 s (12 atoms, 1,125 k-points) to 6.4 min (48 atoms, 45 k-points, cell with vacuum) on 16 vCPUs (AMD EPYC), summing to 28 min.", "Together these used 19 vCPU-hours.", "These runs were for 6 cuts of its faces together."]}}